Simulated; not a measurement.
{"material": "Cu(111) on W₅Si₃(101) (W₅Si₃ structure)", "family": "metal films on silicides and a germanide", "design": {"metal": "Cu(111)", "substrate": "W5Si3(101)"}, "interface": "Cu(111) on W₅Si₃(101) (W₅Si₃ structure)", "metal_structure": "fcc", "model": "A clean film on a clean face, at 0 K. It is strained to a common cell with at least six of its atoms to a layer, and never to a smaller one or a multiple of that, even where the two lattices match, so it usually meets the face at many different sites. The work of adhesion is the work to part them, or twice the metal's surface energy if that is less. The contact angle follows from it by the Young–Dupré equation.", "method": "r²SCAN+rVV10 with PAW at 450 eV, in the DFT code. The learned potential PET-MAD searched for the face's reconstruction and the film's placing, and DFT relaxed the lowest that it found, with the ceramic's lower half held and the film's outer layers rigid. There is no dipole correction. Each material's crystal and surface energy, and an insulator's band edges, were calculated once beforehand, and aren't among this design's timed runs.", "check_against_measurements": {"summary": "No measurement of wetting was found for these crystals, so the values are unchecked. On insulating oxides and halides, the same method's changes were 0.73 J/m² off, against 0.84 for predicting none.", "properties": {}}, "known_limit": "The work to part is the strained film's, while the metal's surface energy is the unstrained one. The contact angle, the cap on the work of adhesion and any interface energy therefore mix the two, and may be biased where the strain changes the film's area by over 5%, as it does in this cell. The size of that bias wasn't calculated.", "caution": "Some of these results are doubtful; see the notes after them.", "work_of_adhesion_J_per_m2": 3.49, "work_to_part_J_per_m2": 3.49, "work_to_part_before_sides_relax_J_per_m2": 4.05, "work_to_part_by_PET_MAD_J_per_m2": 2.84, "given_back_as_sides_relax_J_per_m2": {"film": 0.37, "ceramic": 0.19}, "contact_angle_degrees": 28, "metal_surface_energy_J_per_m2": 1.85, "ceramic_surface_energy_mean_of_both_faces_J_per_m2": 2.68, "first_layer_above_highest_ceramic_atom_angstrom": 1.86, "first_layer_to_nearest_ceramic_atom": {"Cu–W": {"least_angstrom": 2.42, "mean_angstrom": 2.73, "film_atoms": 21, "film_atoms_near_the_least": 14, "near_means_within_angstrom": 0.35}, "Cu–Si": {"least_angstrom": 2.32, "mean_angstrom": 2.84, "film_atoms": 21, "film_atoms_near_the_least": 11, "near_means_within_angstrom": 0.35}}, "in_the_top_angstrom_of_a_cell_of_the_bare_face": "4 W and 3 Si", "area_angstrom2": 103.6, "film_principal_strains": [-0.0342, -0.0695], "angle_as_laid_between_film_shortest_in_plane_bond_and_face_shortest_repeat_degrees": 0.0, "k_mesh": [4, 2, 1], "crystals": ["W₅Si₃ is indexed in I4/mcm, with a = 9.601 Å, c = 4.930 Å, as DFT relaxed it. It started from the Materials Project's entry mp-31219, which PET-MAD relaxed first."], "structure_relaxed_by_PET_MAD": {"cell_angstrom": [[7.222, 0.0, 0.0], [-1.683, 14.346, 0.0], [0.0, 0.0, 26.786]], "elements": ["W", "W", "Si", "Si", "W", "W", "Si", "Si", "W", "W", "W", "W", "Si", "Si", "W", "W", "W", "W", "Si", "Si", "W", "W", "Si", "Si", "W", "W", "W", "W", "Si", "Si", "W", "W", "W", "W", "Si", "Si", "W", "W", "Si", "Si", "W", "W", "W", "W", "Si", "Si", "W", "W", "W", "W", "Si", "Si", "W", "W", "Si", "Si", "W", "W", "W", "W", "Si", "Si", "W", "W", "Cu", "Cu", "Cu", "Cu", "Cu", "Cu", "Cu", "Cu", "Cu", "Cu", "Cu", "Cu", "Cu", "Cu", "Cu", "Cu", "Cu", "Cu", "Cu", "Cu", "Cu", "Cu", "Cu", "Cu", "Cu", "Cu", "Cu", "Cu", "Cu", "Cu", "Cu", "Cu", "Cu", "Cu", "Cu", "Cu", "Cu", "Cu", "Cu", "Cu", "Cu", "Cu", "Cu", "Cu", "Cu", "Cu", "Cu", "Cu", "Cu", "Cu", "Cu", "Cu", "Cu", "Cu", "Cu", "Cu", "Cu", "Cu", "Cu", "Cu", "Cu", "Cu", "Cu", "Cu", "Cu", "Cu", "Cu", "Cu", "Cu", "Cu", "Cu", "Cu", "Cu", "Cu", "Cu", "Cu", "Cu", "Cu", "Cu", "Cu", "Cu", "Cu", "Cu", "Cu"], "positions_angstrom": [[3.711, 0.291, 5.5], [2.869, 7.464, 5.5], [0.559, 3.776, 5.663], [-0.282, 10.949, 5.663], [6.443, 1.521, 5.99], [5.602, 8.694, 5.99], [4.192, 2.75, 5.598], [3.351, 9.923, 5.598], [0.414, 6.308, 5.789], [-0.427, 13.481, 5.789], [2.89, 4.861, 6.21], [2.048, 12.034, 6.21], [5.059, 6.233, 5.819], [4.217, 13.406, 5.819], [1.922, 1.857, 6.641], [1.081, 9.03, 6.641], [5.704, 4.172, 7.206], [4.862, 11.345, 7.206], [1.93, 6.823, 7.795], [1.088, 13.996, 7.795], [4.795, 1.151, 7.948], [3.953, 8.324, 7.948], [3.437, 3.334, 8.071], [2.595, 10.507, 8.071], [-0.639, 6.922, 8.001], [-1.481, 14.095, 8.001], [1.049, 4.452, 8.242], [0.208, 11.625, 8.242], [-0.186, 2.312, 8.461], [-1.028, 9.485, 8.461], [3.961, 5.775, 8.833], [3.12, 12.948, 8.833], [2.052, 1.668, 9.459], [1.209, 8.838, 9.503], [6.191, 5.163, 9.89], [5.37, 12.302, 9.874], [4.946, 2.98, 10.095], [4.082, 10.149, 10.113], [2.592, 4.117, 10.241], [1.746, 11.255, 10.275], [6.629, 0.503, 10.269], [5.767, 7.692, 10.312], [1.229, 6.279, 10.361], [0.378, 13.459, 10.362], [4.08, 0.644, 10.562], [3.245, 7.793, 10.62], [0.268, 3.294, 10.966], [-0.546, 10.458, 11.006], [4.113, 5.582, 11.678], [3.251, 12.809, 11.545], [1.069, 1.233, 12.159], [0.206, 8.328, 12.205], [3.202, 2.626, 12.156], [2.347, 9.759, 12.342], [1.719, 4.644, 12.6], [1.022, 11.946, 12.612], [5.746, 1.078, 12.585], [4.812, 8.494, 12.615], [-0.501, 5.886, 12.494], [-1.255, 13.161, 12.55], [5.533, 3.634, 12.722], [4.652, 11.014, 12.612], [3.158, 0.079, 12.926], [2.295, 7.092, 12.945], [7.024, 6.542, 15.003], [4.117, 18.82, 14.915], [6.748, 10.475, 13.752], [5.762, 8.57, 15.057], [4.633, 6.524, 14.317], [8.933, 18.8, 14.274], [6.568, 14.652, 14.777], [5.461, 12.534, 15.084], [4.396, 10.526, 14.896], [3.292, 8.51, 14.911], [9.51, 6.397, 15.308], [6.536, 18.816, 14.913], [5.306, 16.709, 14.85], [4.178, 14.584, 15.06], [3.143, 12.638, 14.183], [9.158, 10.667, 14.923], [8.13, 8.585, 14.824], [2.907, 16.668, 14.621], [9.038, 14.638, 15.32], [7.834, 12.604, 14.891], [7.748, 16.706, 14.771], [8.14, 7.197, 17.142], [5.293, 19.48, 17.087], [8.0, 11.278, 17.042], [6.898, 9.233, 17.084], [5.73, 7.173, 17.093], [2.846, 19.52, 16.838], [7.827, 15.425, 17.17], [6.743, 13.344, 17.058], [5.613, 11.266, 17.124], [4.474, 9.241, 17.085], [3.35, 7.208, 17.211], [7.716, 19.43, 17.224], [6.565, 17.428, 16.968], [5.445, 15.388, 17.055], [4.322, 13.323, 17.148], [3.208, 11.294, 16.952], [9.29, 9.245, 17.035], [4.142, 17.454, 17.03], [3.05, 15.408, 17.185], [9.143, 13.288, 17.193], [8.995, 17.445, 16.797], [9.359, 7.853, 19.23], [8.224, 5.804, 19.23], [9.222, 11.952, 19.23], [8.087, 9.903, 19.23], [6.952, 7.853, 19.23], [5.816, 5.804, 19.23], [9.085, 16.051, 19.23], [7.95, 14.002, 19.23], [6.815, 11.952, 19.23], [5.68, 9.903, 19.23], [4.544, 7.853, 19.23], [3.409, 5.804, 19.23], [7.813, 18.101, 19.23], [6.678, 16.051, 19.23], [5.543, 14.002, 19.23], [4.407, 11.952, 19.23], [3.272, 9.903, 19.23], [5.406, 18.101, 19.23], [4.27, 16.051, 19.23], [3.135, 14.002, 19.23], [2.998, 18.101, 19.23], [6.997, 6.487, 21.286], [4.179, 18.784, 21.286], [6.86, 10.586, 21.286], [5.725, 8.537, 21.286], [4.59, 6.487, 21.286], [8.994, 18.784, 21.286], [6.724, 14.685, 21.286], [5.588, 12.636, 21.286], [4.453, 10.586, 21.286], [3.318, 8.537, 21.286], [9.405, 6.487, 21.286], [6.587, 18.784, 21.286], [5.451, 16.735, 21.286], [4.316, 14.685, 21.286], [3.181, 12.636, 21.286], [9.268, 10.586, 21.286], [8.133, 8.537, 21.286], [3.044, 16.735, 21.286], [9.131, 14.685, 21.286], [7.996, 12.636, 21.286], [7.859, 16.735, 21.286]]}, "structure_relaxed_by_DFT": {"cell_angstrom": [[7.222, 0.0, 0.0], [-1.683, 14.346, 0.0], [0.0, 0.0, 26.786]], "elements": ["W", "W", "Si", "Si", "W", "W", "Si", "Si", "W", "W", "W", "W", "Si", "Si", "W", "W", "W", "W", "Si", "Si", "W", "W", "Si", "Si", "W", "W", "W", "W", "Si", "Si", "W", "W", "W", "W", "Si", "Si", "W", "W", "Si", "Si", "W", "W", "W", "W", "Si", "Si", "W", "W", "W", "W", "Si", "Si", "W", "W", "Si", "Si", "W", "W", "W", "W", "Si", "Si", "W", "W", "Cu", "Cu", "Cu", "Cu", "Cu", "Cu", "Cu", "Cu", "Cu", "Cu", "Cu", "Cu", "Cu", "Cu", "Cu", "Cu", "Cu", "Cu", "Cu", "Cu", "Cu", "Cu", "Cu", "Cu", "Cu", "Cu", "Cu", "Cu", "Cu", "Cu", "Cu", "Cu", "Cu", "Cu", "Cu", "Cu", "Cu", "Cu", "Cu", "Cu", "Cu", "Cu", "Cu", "Cu", "Cu", "Cu", "Cu", "Cu", "Cu", "Cu", "Cu", "Cu", "Cu", "Cu", "Cu", "Cu", "Cu", "Cu", "Cu", "Cu", "Cu", "Cu", "Cu", "Cu", "Cu", "Cu", "Cu", "Cu", "Cu", "Cu", "Cu", "Cu", "Cu", "Cu", "Cu", "Cu", "Cu", "Cu", "Cu", "Cu", "Cu", "Cu", "Cu", "Cu"], "positions_angstrom": [[3.711, 0.291, 5.5], [2.869, 7.464, 5.5], [0.559, 3.776, 5.663], [-0.282, 10.949, 5.663], [6.443, 1.521, 5.99], [5.602, 8.694, 5.99], [4.192, 2.75, 5.598], [3.351, 9.923, 5.598], [0.414, 6.308, 5.789], [-0.427, 13.481, 5.789], [2.89, 4.861, 6.21], [2.048, 12.034, 6.21], [5.059, 6.233, 5.819], [4.217, 13.406, 5.819], [1.922, 1.857, 6.641], [1.081, 9.03, 6.641], [5.704, 4.172, 7.206], [4.862, 11.345, 7.206], [1.93, 6.823, 7.795], [1.088, 13.996, 7.795], [4.795, 1.151, 7.948], [3.953, 8.324, 7.948], [3.437, 3.334, 8.071], [2.595, 10.507, 8.071], [-0.639, 6.922, 8.001], [-1.481, 14.095, 8.001], [1.049, 4.452, 8.242], [0.208, 11.625, 8.242], [-0.186, 2.312, 8.461], [-1.028, 9.485, 8.461], [3.961, 5.775, 8.833], [3.12, 12.948, 8.833], [2.053, 1.661, 9.467], [1.213, 8.833, 9.497], [6.198, 5.178, 9.88], [5.372, 12.343, 9.875], [4.964, 3.016, 10.094], [4.118, 10.187, 10.103], [2.591, 4.12, 10.249], [1.765, 11.263, 10.287], [6.689, 0.533, 10.334], [5.808, 7.707, 10.344], [1.247, 6.306, 10.347], [0.42, 13.458, 10.332], [4.112, 0.656, 10.528], [3.265, 7.819, 10.579], [0.288, 3.299, 10.989], [-0.535, 10.49, 11.023], [4.097, 5.614, 11.68], [3.266, 12.825, 11.585], [0.956, 1.355, 12.493], [0.135, 8.372, 12.345], [3.159, 2.62, 12.167], [2.303, 9.747, 12.313], [1.733, 4.668, 12.598], [1.058, 11.929, 12.659], [5.643, 1.124, 12.607], [4.771, 8.512, 12.61], [-0.488, 5.874, 12.45], [-1.209, 13.176, 12.469], [5.482, 3.659, 12.725], [4.63, 11.031, 12.642], [3.094, 0.058, 12.873], [2.259, 7.117, 12.908], [7.011, 6.562, 14.956], [4.126, 18.863, 14.885], [6.707, 10.5, 13.761], [5.73, 8.592, 15.017], [4.608, 6.546, 14.312], [8.927, 18.818, 14.253], [6.54, 14.682, 14.781], [5.422, 12.572, 14.985], [4.351, 10.548, 14.898], [3.255, 8.534, 14.895], [9.491, 6.42, 15.26], [6.531, 18.841, 14.898], [5.303, 16.757, 14.642], [4.165, 14.644, 15.045], [3.073, 12.69, 14.258], [9.107, 10.68, 14.86], [8.099, 8.606, 14.802], [2.898, 16.739, 14.703], [9.025, 14.688, 15.244], [7.791, 12.64, 14.889], [7.734, 16.728, 14.749], [8.097, 7.206, 17.091], [5.247, 19.488, 17.066], [7.95, 11.28, 17.013], [6.851, 9.239, 17.052], [5.684, 7.175, 17.038], [2.793, 19.519, 16.777], [7.785, 15.418, 17.112], [6.683, 13.351, 17.036], [5.564, 11.274, 17.055], [4.43, 9.242, 17.063], [3.309, 7.212, 17.178], [7.664, 19.446, 17.18], [6.516, 17.432, 16.922], [5.402, 15.401, 17.033], [4.274, 13.326, 17.088], [3.153, 11.3, 16.92], [9.247, 9.249, 17.013], [4.108, 17.453, 16.961], [3.005, 15.415, 17.152], [9.096, 13.299, 17.121], [8.941, 17.451, 16.849], [9.31, 7.85, 19.182], [8.175, 5.8, 19.182], [9.173, 11.949, 19.182], [8.038, 9.899, 19.182], [6.902, 7.85, 19.182], [5.767, 5.8, 19.182], [9.036, 16.048, 19.182], [7.901, 13.998, 19.182], [6.766, 11.949, 19.182], [5.63, 9.899, 19.182], [4.495, 7.85, 19.182], [3.36, 5.8, 19.182], [7.764, 18.097, 19.182], [6.629, 16.048, 19.182], [5.493, 13.998, 19.182], [4.358, 11.949, 19.182], [3.223, 9.899, 19.182], [5.356, 18.097, 19.182], [4.221, 16.048, 19.182], [3.086, 13.998, 19.182], [2.949, 18.097, 19.182], [6.948, 6.484, 21.238], [4.13, 18.78, 21.238], [6.811, 10.582, 21.238], [5.676, 8.533, 21.238], [4.541, 6.484, 21.238], [8.945, 18.78, 21.238], [6.674, 14.682, 21.238], [5.539, 12.632, 21.238], [4.404, 10.582, 21.238], [3.268, 8.533, 21.238], [9.356, 6.484, 21.238], [6.537, 18.78, 21.238], [5.402, 16.731, 21.238], [4.267, 14.682, 21.238], [3.132, 12.632, 21.238], [9.219, 10.582, 21.238], [8.083, 8.533, 21.238], [2.995, 16.731, 21.238], [9.082, 14.682, 21.238], [7.946, 12.632, 21.238], [7.81, 16.731, 21.238]]}, "notes_on_the_results": {"warnings": ["The first layer has been pulled out of shape. For 1 of its 21 Cu, the nearest atom of the film's other layers is 3.53 Å away, against 2.47 Å as it was laid. Parting the film just behind that layer wasn't calculated.", "In every placing that PET-MAD tried, some atom left its layer, so this interface is not abrupt."]}, "run_times": ["search of a film's placings with PET-MAD (148 atoms): 195 s on 16 vCPUs (AMD EPYC).", "r²SCAN+rVV10 relaxation of a slab, 5 runs (64 to 148 atoms): 58 to 1,363 s each on 16 vCPUs (AMD EPYC, Intel Xeon)."]}